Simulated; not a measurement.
{"formula": "BaCaCuO3", "space_group": "C2/m", "property": "surface energy and band edges", "of": {"face": "(0 0 1)", "termination": "Ba, with O at 0.86 Å beneath it as cut"}, "method": {"name": "r²SCAN on a slab, with HSE06 for the band edges that are marked so", "program": "dft", "known_error": "Magnets with a gap are untested, and on ten faces of other crystals ionisation energies were on average 0.8 eV too low in r²SCAN and 0.4 eV off in HSE06, and up to 1.7 and 1.1 too low."}, "notes": ["The slab was started in the crystal's magnetic order, and no other was tried at the face.", "The moments are sizes, for each element's outermost atoms, however deep those lie. Each is within a sphere whose radius is about 0.4 of its atom's shortest bond, so a change in that bond at the face changes the value by that alone.", "The cut breaks 23.6 Ba–O (2.77 to 2.81 Å) bonds per nm², for the two new faces together.", "The slab's atoms weren't shaken in DFT, so any distortion that orders the orbitals at the face may have been missed. In our tests with a U on six faces whose ions have a choice of orbitals, shaking lowered two surface energies, by 12 and 23%.", "The slab is bare and stoichiometric. A learned potential (PET-OMat) chose its cut and starting positions, from which r²SCAN relaxed it, with its middle held. A reconstruction may have been missed.", "The remaining notes are on the crystal's structure and ground state.", "r²SCAN can choose the wrong magnetic order, or give one to a crystal that really has none."], "caution": "Some of these results are doubtful; see the notes after them.", "structure": {"cell": {"a": 12.998, "b": 3.91, "c": 7.148, "beta": 105.47}, "sites": [["Ba", "4i", 0.1447, 0, 0.0771], ["Ca", "4i", 0.1484, 0, 0.5685], ["Cu", "4i", 0.498, 0, 0.7137], ["O", "4i", 0.001, 0, 0.2859], ["O", "4i", 0.3418, 0, 0.6483], ["O", "4i", 0.3481, 0, 0.2024]], "relaxed_in": "r²SCAN", "starting_structure": "a calculated one from the Alexandria database", "slab": {"atoms": 72, "thickness_A": 20.7, "surface_cell": {"a": 6.79, "b": 7.82, "gamma": 73.3}}}, "values": {"surface_energy_J_per_m2": 0.88, "ionisation_energy_eV": 1.29, "electron_affinity_eV": 0.2, "ionisation_energy_hse06_eV": 2.23, "electron_affinity_hse06_eV": -0.38, "tensile_surface_stress_averaged_over_directions_N_per_m": 1.0, "outer_atoms_move_out_from_slab_middle_A": {"Ba": -0.16}, "moment_within_spheres_of_topmost_atoms_μB": {"Cu": 0.49}, "their_moment_within_spheres_in_the_crystal_μB": {"Cu": 0.45}}, "ground_state": {"method": "r²SCAN", "program": "dft", "energy_above_hull_meV_per_atom": 39, "magnetic_order": "antiferromagnetic"}, "notes_on_the_results": {"notes": ["The ionisation energy lies outside the usual range, so it may be wrong.", "The remaining notes are on the crystal's structure and ground state.", "Without a U, the gap in r²SCAN of a compound with moments on an open d shell can be several times too narrow."]}, "run_times": {"this_property": ["The learned potential PET-OMat, first guess at the structure, which DFT may not use (24 atoms): 10 s on 4 vCPUs (AMD EPYC).", "The learned potential PET-OMat, screening and relaxations of candidate slabs, 4 runs: from 67 s (at most 96 atoms, 1 face) to 5.8 min (at most 96 atoms, 12 faces) on 16 vCPUs (AMD EPYC), summing to 10 min.", "r²SCAN relaxation in a fixed cell, 8 runs (spin-polarised, cell with vacuum): from 22 s (48 atoms, 9 k-points, 6 steps) to 13 min (144 atoms, 6 k-points, 5 steps) on 16 vCPUs, summing to 27 min.", "r²SCAN single point, 15 runs (spin-polarised): from 8 s (24 atoms, 36 k-points) to 4.8 min (144 atoms, 12 k-points, cell with vacuum) on 16 vCPUs, summing to 22 min.", "r²SCAN single point with band energies, 5 runs (spin-polarised): from 6 s (24 atoms, 18 k-points, bands at 1 k-point) to 9.4 min (144 atoms, 12 k-points, bands at 17 k-points, cell with vacuum) on 16 vCPUs (AMD EPYC), summing to 20 min.", "HSE06 single point with band energies (24 atoms, 18 k-points, bands at 6 k-points, spin-polarised): 67 s on 16 vCPUs (Intel Xeon).", "HSE06 single point, 4 runs (spin-polarised, cell with vacuum): from 1.7 min (48 atoms, 4 k-points) to 25 min (96 atoms, 4 k-points) on 16 vCPUs, summing to 49 min.", "Together these used 35 vCPU-hours.", "These runs were for 4 cuts of its faces together."]}}